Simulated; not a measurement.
{"title": "Selective deposition: the packing of a layer of BuSH [butanethiol] on bare Cu(111)", "series": [{"series": "Selective deposition: a layer of BuSH [butanethiol] on each surface", "what_changes": "the surface"}, {"series": "Selective deposition: a layer of each inhibitor on bare Cu(111)", "what_changes": "the inhibitor"}], "layer": "a layer of C₄H₉S from BuSH, held by S–Cu bonds", "equation": "BuSH → C₄H₉S* + ½ H₂", "notation": "A star marks what is bound to the surface.", "method": {"slab": "The slab was cut from the bulk crystal, with 4 atomic layers. The lowest 2 are held at the bulk's places. Its pattern was then repeated in a wider cell. For this record DFT relaxed all but the 54 held atoms of the slab's 108 (Cu₁₀₈), in a periodic cell of 13.08 by 13.08 Å at 120° (1.48 nm²) that is 27.5 Å high.", "dft": "Plane-wave PAW DFT, with a cutoff of 510 eV (around which the plane waves fade out), a 2×2 mesh of k-points shifted from Γ by 0.5 and 0.5 of a step, Gaussian smearing of 0.2 eV and a dipole correction. Each gas is one molecule in a box, at the same cutoff. Structures were converged on r²SCAN+rVV10's own forces, nearly always to 0.04 eV/Å, and to 0.1 unless a doubt says otherwise, by our optimiser, in which a learned potential only chooses the next point. Each energy is then a single point with a search for lower electronic states, magnetic ones included. The values in optB88-vdW, rev-vdW-DF2 and RPBE are such single points on r²SCAN+rVV10's structures, and not those methods' own minima or saddles. RPBE has no dispersion term, so can put a state that dispersion binds, as it does a large adsorbed molecule, far too high.", "form": "Its form is the product of a first reaction on the clean face: scission of its S–H bond. Our rule on r²SCAN+rVV10's rates picked it as the likeliest to last, of the forms that were calculated. The hydrogen that it leaves on the face is taken to go as H₂, with no barrier calculated. The fragment may well go on to lose more, which this layer leaves out.", "search": "Molecules were added one at a time, from 981 starts in all, which the potential PET-MAD (PET-MAD-S 1.6, learned from r²SCAN without spin), with D3(BJ) added, relaxed and ranked. The molecules could change their sites, and evenly spaced starts were tried too. The best were also annealed from 450 K with a second learned potential. At each listed coverage DFT took a few steps from the best few of each search, and relaxed the lowest. A lower packing may exist."}, "known_errors": ["This method's transition states missed our check against measurements: r²SCAN+rVV10 put 18 of 19, mostly of small molecules on silicon and metals, lower against the gas than experiments do, and was off by 0.38 eV on average (76% of their mean size, or 3.7 decades in a rate at 250 °C), and rev-vdW-DF2 by 0.30 eV (59%). A second check judged r²SCAN+rVV10's mean errors by pass marks that we fixed beforehand. Its measurements are mostly of small molecules, and its desorptions mostly of weakly bound ones, near 200 K. The 55 free-energy barriers to desorption from metals were 22% off, mostly too high, which passes, but is no better than guessing one value for all (rev-vdW-DF2 was 30% off, mostly too low, and misses). Without Au and Ag r²SCAN+rVV10's error is 32%, which would miss. The 31 on bare oxides and graphite were 18% off, which passes (rev-vdW-DF2 was 29% off, and misses). The 20 prefactors of desorption were 1.5 decades off, mostly too high, which only just passes, but is no better than guessing one value for all. The 16 free-energy barriers to a first reaction on metals were 26% off, mostly too low, which misses (rev-vdW-DF2 was 26% off, mostly too low, and misses). The 14 free-energy barriers to a layer's decomposition on metals were 51% off, mostly too high, which misses, and is no better than guessing one value for all (rev-vdW-DF2 was 50% off, and misses). The worst was four times too high, in a perfect layer that left its fragments no free site, and 3 more layers gave no value. The 10 chances that a precursor reacts at a collision were 4.2 decades off, too high in 8, which misses, and is no better than guessing one value for all (rev-vdW-DF2 was 4.0 decades off, too high in 8, and misses). About half of those references are our estimates from the dose that saturates a face, whereas the calculation is for its best site. The 12 chances that H₂ or CH₄ reacts at a collision with a metal were 1.6 decades off, too high in 12, which passes (rev-vdW-DF2 was 1.0 decades off, too high in 10, and passes). The 43 full layers' densities were 27% off, which misses. On metals the outcome was right for 42 of 43 molecules that react on heating, and 18 of 27 that leave whole, which misses. Another 5 of its slowest cases hadn't ended. No rate was checked for a precursor of Mo, Ru or Hf, on a native oxide, or for any precursor on a layer.", "Of 30 random early layers that were searched again, twice as hard and from another seed, 28 (nine on conductors) were compared in r²SCAN+rVV10, as the other two had since been given another form. The full layer's count changed in 10 (36%), by one molecule in seven and by two in three, so its density is rough. At the same coverage the mean energy of adding moved by 0.05 eV on average (4% of its mean size), either way. The first molecule's moved by over 0.1 eV in five, and by 0.69 eV (32%) at most.", "Every molecule takes one form, that of the first on the clean face, and counts only if it lies about as close to the face as that. Later reactions, such as further bonds to the face or cross-links, are left out, as are the barriers to adding each molecule. The cell holds a whole number of molecules, so the density comes in steps of 0.67 per nm². A real layer has disorder and gaps that so small a cell can't show.", "Energies are electronic ones, extrapolated to no smearing, with no zero-point, thermal or entropy terms and no spin–orbit coupling. They hold for this slab and coverage, and the slab's size wasn't varied for this case.", "These are calculated steps on ideal slabs, and no forecast of whether or where a film grows, even where the methods agree. A rule that we built on such steps called 22 of 50 published cases of selective deposition rightly (44%), where always saying “no selectivity” gets 25."], "coverages": {"about": "An energy of adding is the equation's, for each molecule that was added since the row before, and is negative where that is favourable. Heights are those of each molecule's top atom above the clean face's four highest heavy atoms. The hidden share and the widest opening (a circle's diameter) are of the molecules' van der Waals spheres, seen from straight above. The spacing is the mean distance to the nearest molecule's foot. Charges are Bader's, for each molecule's largest fragment. All but the energies are r²SCAN+rVV10's.", "in_order": [{"molecules": 0, "per_nm2": 0.0, "dipole_e_Å": 0.01, "work_function_eV": 4.95}, {"molecules": 1, "per_nm2": 0.7, "energy_of_adding_eV": {"r²SCAN+rVV10": -1.59, "rev-vdW-DF2": -1.2, "optB88-vdW": -1.23, "RPBE": -0.04}, "bonds_to_the_face": {"S–Cu": {"for_each_molecule": 3.0, "mean_Å": 2.25}}, "heights_Å": [4.5], "spacing_Å": 13.1, "hidden_share": 0.21, "widest_opening_Å": 8.6, "charge_e": -0.37, "dipole_e_Å": 0.54, "work_function_eV": 4.3}, {"molecules": 2, "per_nm2": 1.3, "bonds_to_the_face": {"S–Cu": {"for_each_molecule": 2.0, "mean_Å": 2.26}}, "heights_Å": [4.5, 4.8], "spacing_Å": 6.4, "hidden_share": 0.45, "widest_opening_Å": 6.2, "charge_e": -0.38, "dipole_e_Å": 0.62, "work_function_eV": 4.2}, {"molecules": 3, "per_nm2": 2.0, "bonds_to_the_face": {"S–Cu": {"for_each_molecule": 2.0, "mean_Å": 2.26}}, "heights_Å": [4.7, 4.7, 4.7], "spacing_Å": 4.4, "hidden_share": 0.67, "widest_opening_Å": 3.2, "charge_e": -0.39, "dipole_e_Å": 0.74, "work_function_eV": 4.07}, {"molecules": 4, "per_nm2": 2.7, "bonds_to_the_face": {"S–Cu": {"for_each_molecule": 2.2, "mean_Å": 2.29}}, "heights_Å": [4.6, 4.6, 4.8, 4.9], "spacing_Å": 5.1, "hidden_share": 0.89, "widest_opening_Å": 1.3, "charge_e": -0.39, "dipole_e_Å": 0.95, "work_function_eV": 3.8}, {"molecules": 5, "per_nm2": 3.4, "bonds_to_the_face": {"S–Cu": {"for_each_molecule": 2.2, "mean_Å": 2.27}}, "heights_Å": [4.7, 4.9, 5.4, 5.7, 6.1], "spacing_Å": 4.2, "hidden_share": 0.96, "widest_opening_Å": 0.7, "charge_e": -0.39, "dipole_e_Å": 1.03, "work_function_eV": 3.69}, {"molecules": 6, "per_nm2": 4.0, "bonds_to_the_face": {"S–Cu": {"for_each_molecule": 2.0, "mean_Å": 2.26}}, "heights_Å": [5.6, 5.6, 5.6, 6.3, 6.3, 6.3], "spacing_Å": 4.4, "hidden_share": 0.99, "widest_opening_Å": 0.3, "charge_e": -0.38, "dipole_e_Å": 0.95, "work_function_eV": 3.78}, {"molecules": 7, "per_nm2": 4.7, "bonds_to_the_face": {"S–Cu": {"for_each_molecule": 2.6, "mean_Å": 2.34}}, "heights_Å": [5.5, 7.0, 7.0, 7.1, 7.2, 7.3, 7.4], "spacing_Å": 4.2, "hidden_share": 0.99, "widest_opening_Å": 0.2, "charge_e": -0.39, "dipole_e_Å": 1.13, "work_function_eV": 3.56}, {"molecules": 8, "per_nm2": 5.4, "bonds_to_the_face": {"S–Cu": {"for_each_molecule": 2.9, "mean_Å": 2.31}}, "heights_Å": [7.6, 7.6, 7.9, 7.9, 7.9, 7.9, 7.9, 7.9], "spacing_Å": 4.2, "hidden_share": 0.92, "widest_opening_Å": 2.2, "charge_e": -0.41, "dipole_e_Å": 1.5, "work_function_eV": 3.12}, {"molecules": 9, "per_nm2": 6.1, "is": "the full layer", "bonds_to_the_face": {"S–Cu": {"for_each_molecule": 3.0, "mean_Å": 2.31}}, "heights_Å": [7.9, 7.9, 7.9, 7.9, 7.9, 7.9, 7.9, 7.9, 7.9], "spacing_Å": 4.4, "hidden_share": 0.97, "widest_opening_Å": 0.4, "charge_e": -0.42, "dipole_e_Å": 1.62, "work_function_eV": 2.96}, {"molecules": 10, "per_nm2": 6.7, "is": "one more than the full layer", "bonds_to_the_face": {"S–Cu": {"for_each_molecule": 3.0, "mean_Å": 2.33}}, "heights_Å": [7.9, 7.9, 7.9, 7.9, 7.9, 8.0, 8.0, 8.0, 8.0, 8.0], "spacing_Å": 3.6, "hidden_share": 1.0, "widest_opening_Å": 0.3, "charge_e": -0.41, "dipole_e_Å": 1.55, "work_function_eV": 3.04}]}, "full_layer": {"criterion": "By our own criterion the layer is full once further molecules would each gain over 1.1 eV less than the first, on average. That is, roughly and within bounds of our own, how much more weakly a molecule could bind and still be taken up and stay at 200 °C.", "molecules": 9, "per_nm2": 6.1, "count_by_each_method_among_the_listed_coverages": {"r²SCAN+rVV10": 9, "rev-vdW-DF2": 9, "optB88-vdW": 9, "RPBE": 9}}, "values": [{"quantity": "the energy of adding the first molecule", "eV": {"r²SCAN+rVV10": -1.59, "rev-vdW-DF2": -1.2, "optB88-vdW": -1.23, "RPBE": -0.04}, "agreement": "The slab's 3 methods with dispersion agree on the sign, and span 0.39 eV, or 25% of r²SCAN+rVV10's value. RPBE, without dispersion, has the same sign as r²SCAN+rVV10."}, {"quantity": "the mean energy of adding a molecule, up to the full layer", "eV": {"r²SCAN+rVV10": -1.55, "rev-vdW-DF2": -1.26, "optB88-vdW": -1.38, "RPBE": 0.09}, "agreement": "The slab's 3 methods with dispersion agree on the sign, and span 0.29 eV, or 19% of r²SCAN+rVV10's value. RPBE, without dispersion, has the opposite sign to r²SCAN+rVV10."}], "notes": ["On a 3×3 mesh of k-points, r²SCAN+rVV10 moves the first molecule's energy by -0.03 eV (2%).", "On a 3×3 mesh of k-points, r²SCAN+rVV10 moves the full layer's mean energy by -0.01 eV (0%)."], "structure": {"about": "The full layer as r²SCAN+rVV10 relaxed it, in Å, without the hydrogens on carbon. The vacuum lies along +z.", "cell_in_the_plane": [[13.08, 0.0], [-6.54, 11.33]], "molecules": ["C -0.30 8.80 19.19; C 0.49 8.80 17.88; C -0.41 8.80 16.65; C 0.37 8.80 15.35; S -0.79 8.80 13.91", "C 8.42 8.84 19.19; C 9.21 8.82 17.88; C 8.31 8.83 16.65; C 9.09 8.81 15.35; S 7.93 8.80 13.91", "C 4.06 8.79 19.19; C 4.85 8.77 17.88; C 3.95 8.79 16.65; C 4.73 8.78 15.35; S 3.57 8.80 13.91", "C 12.77 1.23 19.19; C 13.56 1.27 17.88; C 12.66 1.24 16.65; C 13.45 1.27 15.35; S 12.29 1.25 13.91", "C 10.61 5.03 19.19; C 11.40 5.01 17.88; C 10.49 5.02 16.65; C 11.28 5.02 15.35; S 10.11 5.03 13.91", "C 4.05 1.25 19.19; C 4.84 1.24 17.88; C 3.94 1.24 16.65; C 4.73 1.25 15.35; S 3.57 1.25 13.91", "C 1.89 5.04 19.19; C 2.68 5.03 17.88; C 1.77 5.04 16.65; C 2.56 5.03 15.35; S 1.39 5.03 13.91", "C 8.41 1.25 19.19; C 9.20 1.26 17.88; C 8.30 1.25 16.65; C 9.09 1.26 15.35; S 7.93 1.25 13.91", "C 6.25 5.01 19.19; C 7.03 5.04 17.88; C 6.13 5.02 16.65; C 6.91 5.03 15.35; S 5.75 5.03 13.91"], "atoms_of_the_face_that_they_are_bonded_to": "Cu -1.45 5.03 12.14; Cu -1.44 2.56 12.14; Cu 0.74 3.72 12.14; Cu 2.91 5.03 12.14; Cu 0.73 1.25 12.14; Cu 2.92 2.56 12.14; Cu 5.10 3.72 12.14; Cu 7.27 5.03 12.14; Cu -5.80 10.11 12.14; Cu 2.92 -0.06 12.14; Cu 5.09 1.25 12.14; Cu 7.28 2.56 12.14; Cu 9.46 3.72 12.14; Cu -3.63 8.80 12.14; Cu -1.44 10.11 12.14; Cu 7.28 -0.06 12.14; Cu 9.45 1.25 12.14; Cu -3.62 6.33 12.14; Cu -1.44 7.50 12.14; Cu 0.73 8.80 12.14; Cu 2.92 10.11 12.14; Cu 11.64 -0.06 12.14; Cu 0.74 6.33 12.14; Cu 2.92 7.50 12.14; Cu 5.09 8.80 12.14; Cu 5.10 6.33 12.14; Cu 7.28 7.50 12.14"}, "run_times": ["search for a layer's packing with the learned potential PET-MAD and D3(BJ), 10 runs (122 to 248 atoms): 359 to 1,456 s each on 32 vCPUs (AMD EPYC, Intel Xeon).", "r²SCAN+rVV10 relaxation, with the learned potential PET-MAD choosing the steps, 3 runs (108 to 220 atoms): 111 to 572 s each on 16 vCPUs (AMD EPYC, Intel Xeon).", "r²SCAN+rVV10 single point, with a search for lower electronic states, 13 runs (108 to 248 atoms): 888 to 1,696 s each on 16 vCPUs (AMD EPYC, Intel Xeon).", "anneals by molecular dynamics, and relaxations with a learned potential, and not DFT, 10 runs (122 to 248 atoms): 151 to 248 s each on one shared H100.", "r²SCAN+rVV10 start of a relaxation, with the learned potential PET-MAD choosing the steps, 50 runs (122 to 248 atoms): 125 to 543 s each on 16 vCPUs (AMD EPYC, Intel Xeon).", "r²SCAN+rVV10 relaxation of a molecule in the DFT code, with the learned potential PET-MAD choosing the steps, 2 runs (2 to 15 atoms): 13 to 36 s each on 8 vCPUs (AMD EPYC).", "r²SCAN+rVV10 single point of a molecule in the DFT code, with a search for lower electronic states, 2 runs (2 to 15 atoms): 14 to 39 s each on 8 vCPUs (AMD EPYC).", "search for a layer's weakest molecule with the learned potential PET-MAD and D3(BJ) (234 atoms): 93 s on 16 vCPUs (AMD EPYC).", "rev-vdW-DF2 single point, with a search for lower electronic states, 11 runs (108 to 248 atoms): 425 to 921 s each on 16 vCPUs (AMD EPYC).", "optB88-vdW single point, with a search for lower electronic states, 11 runs (108 to 248 atoms): 437 to 1,045 s each on 16 vCPUs (AMD EPYC, Intel Xeon).", "RPBE single point, with a search for lower electronic states, 11 runs (108 to 248 atoms): 545 to 1,056 s each on 16 vCPUs (AMD EPYC).", "rev-vdW-DF2 single point of a molecule in the DFT code, with a search for lower electronic states, 2 runs (2 to 15 atoms): 14 to 28 s each on 8 vCPUs (AMD EPYC).", "optB88-vdW single point of a molecule in the DFT code, with a search for lower electronic states, 2 runs (2 to 15 atoms): 14 to 29 s each on 8 vCPUs (AMD EPYC).", "RPBE single point of a molecule in the DFT code, with a search for lower electronic states, 2 runs (2 to 15 atoms): 7 to 17 s each on 8 vCPUs (AMD EPYC).", "r²SCAN+rVV10 single point, with a search for lower electronic states, 3 runs (108 to 234 atoms): 798 to 2,111 s each on 32 vCPUs (AMD EPYC, Intel Xeon)."]}